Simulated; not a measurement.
{"formula": "BaCuIn4", "space_group": "Cmcm", "property": "relaxed structure and formation energy", "method": {"name": "r²SCAN", "program": "dft", "known_error": "On alloys and other crystals with few anions or none in our tests, it missed measured formation enthalpies by 0.05 eV per atom and volumes by 1.5% on average. Its competing phases and elements may have used any of our builds. Put on one zero, their energies agreed within 0.13 meV per atom in nine of ten, but about one magnetic run in fifty ended in another state."}, "notes": ["A learned potential took the relaxation's first steps, and DFT finished it. No distortion of lower symmetry was looked for, except any that an order of spins or orbitals brings, so the crystal may be unstable against one.", "The hull is built from a list of measured and predicted phases of these elements, in the same method. Most of those were relaxed by a learned potential and then loosely by DFT, which in a few left the potential's cell as it was.", "In our tests the cohesive energies of 22 transition metals missed by 0.4 eV per atom on average, and a compound carries its elements' errors in proportion.", "The states at the Fermi level are averaged over about 0.1 eV.", "A label such as In1 counts that element's sites, in the structure's order.", "The formation energy is relative to bcc Ba, fcc Cu and tetragonal In.", "Our list of phases has no other structure of this formula, so none was compared."], "structure": {"cell": {"a": 4.642, "b": 17.645, "c": 7.534}, "sites": [["Ba", "4c", 0, 0.382, 0.25], ["Cu", "4c", 0, 0.7264, 0.25], ["In", "4a", 0, 0, 0], ["In", "4c", 0, 0.5765, 0.25], ["In", "8f", 0, 0.1893, 0.0536]], "relaxed_in": "r²SCAN", "before_relaxation": {"source": "a calculated one from the Alexandria database", "space_group": "Cmcm", "cell": {"a": 4.714, "b": 17.773, "c": 7.621}, "sites": [["Ba", "4c", 0, 0.3816, 0.25], ["Cu", "4c", 0, 0.7272, 0.25], ["In", "4a", 0, 0, 0], ["In", "4c", 0, 0.5761, 0.25], ["In", "8f", 0, 0.1885, 0.0532]]}}, "values": {"formation_energy_eV_per_atom": -0.348, "energy_above_hull_meV_per_atom": 79, "cohesive_energy_eV_per_atom": 2.94, "band_gap_eV": 0.0, "states_at_fermi_level_per_eV_per_atom": 0.33, "unenhanced_sommerfeld_coefficient_mJ_per_K2_per_mol_of_atoms": 0.77, "density_g_per_cm3": 7.11, "volume_Å3_per_atom": 25.71, "magnetic_order": "none", "dimensions_of_bonding": 3, "is_polar": false, "nearest_neighbours_Å": {"Cu–In": 2.65, "In–In": 2.96, "Ba–In": 3.43}, "neighbours": {"Ba": "13 In at 3.43 to 3.84 Å and 2 Cu at 3.60 Å", "Cu": "7 In (1 at 2.65, 2 at 2.73 and 4 at 2.83 Å) and 2 Ba at 3.60 Å", "In1": "6 In (4 at 3.28 and 2 at 3.36 Å) and 4 Ba at 3.64 Å", "In2": "1 Cu at 2.65 Å, 8 In (4 at 3.28 and 4 at 3.40 Å) and 3 Ba (1 at 3.43 and 2 at 3.84 Å) [distorted cuboctahedron]", "In3": "3 Cu (1 at 2.73 and 2 at 2.83 Å), 6 In at 2.96 to 3.40 Å and 3 Ba (2 at 3.49 and 1 at 3.71 Å)"}, "lowest_mixture_of_other_formulas": [{"formula": "BaIn4", "space_group": "I4/mmm", "share_of_atoms": 0.833, "formation_energy_eV_per_atom": -0.513, "structure_is_from": "the Materials Project"}, {"formula": "Cu", "share_of_atoms": 0.167}], "energy_above_that_mixture_meV_per_atom": 79}, "notes_on_the_results": {"notes": ["The relaxed crystal is itself among the listed phases, one from Alexandria.", "No moments survive from a start with parallel spins."]}, "run_times": {"relaxation_and_ground_state": ["The learned potential PET-MAD, first guess at the structure, which DFT may not use (12 atoms): 12 s on 4 vCPUs (AMD EPYC).", "r²SCAN single point, 2 runs (12 atoms): 16 s (36 k-points, spin-polarised) and 16 s (144 k-points, light settings) on 4 vCPUs (AMD EPYC).", "r²SCAN single point, 2 runs (12 atoms): 11 s (144 k-points, spin-polarised, light settings) and 13 s (360 k-points) on 16 vCPUs (AMD EPYC).", "r²SCAN relaxation (12 atoms, 160 k-points, 5 steps): 16 s on 16 vCPUs (AMD EPYC).", "r²SCAN single point with band energies (12 atoms, 160 k-points, bands at 152 k-points): 21 s on 16 vCPUs (AMD EPYC).", "Together these used 19 vCPU-minutes."]}}